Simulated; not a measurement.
{"formula": "Dy3AgGeS7", "space_group": "P6_3", "property": "point defect", "of": {"defect": "Dy on Ag's site"}, "method": {"name": "HSE06 supercell at one k-point, with the atoms held where r²SCAN left them after a search in PBEsol, and corrected for its size, with the 4f electrons of Dy held in the core, as many as Dy³⁺ has", "program": "VASP 6.6.1, with our DFT code for the band gap and the permittivities, and pydefect 0.10.1 for the correction", "known_error": "This sort of defect wasn't checked systematically, but donors' levels deeper than 0.1 eV were 0.3 eV from measured ones on average, and anion vacancies' 0.5 eV; any level at which the 4f shell of Dy gains or loses an electron is missing, and so is any charge that needs one."}, "notes": ["Charges from +2 to 0 were calculated, in a supercell of 48 atoms whose images lie 10.0 Å apart. There, at one mean-value k-point, away from Γ, VASP relaxed eleven defect structures with PBEsol, and then, with r²SCAN, the best at each charge that the defect held. A relaxation stops, often at its first step in the second functional, once it is predicted to gain under 4 meV more in the first or 8 meV in the second, and that gain is counted. One that runs out of steps may have up to 50 meV left. The size correction (after Kumagai and Oba) uses a static permittivity of 15.8 to 16.3 by axis.", "Only the nearest neighbours are listed, so longer bonds may be left out.", "The remaining notes are on the crystal's structure and ground state.", "Dy is calculated as trivalent, with its 4f electrons held in the core, so their moment and levels are left out. Its PAW file is pslibrary's, regenerated with an added f projector that was set by agreement with VASP.", "r²SCAN puts Cu's and Ag's filled d levels too high, so such a compound's gap is typically 0.6 to 1.1 eV too narrow, and can close."], "caution": "Some of these results are doubtful; see the notes after them.", "values": {"host_band_gap_eV": 2.92, "stable_charges": [2, 0], "further_charges_may_be_stable": true, "transition_levels": [{"charges": "+2/0", "above_valence_band_eV": 2.33, "below_conduction_band_eV": 0.59}]}, "structure": {"cell": {"a": 9.981, "c": 5.774}, "sites": [["Ag", "2a", 0, 0, 0], ["Dy", "6c", 0.1332, 0.361, 0.3978], ["Ge", "2b", "1/3", "2/3", 0.813], ["S", "2b", "1/3", "2/3", 0.1919], ["S", "6c", 0.107, 0.275, 0.9366], ["S", "6c", 0.1016, 0.5807, 0.6514]], "relaxed_in": "r²SCAN", "starting_structure": "a guess, made by putting other elements into another crystal's structure, and relaxing or resizing it with learned potentials"}, "ground_state": {"method": "r²SCAN", "program": "our DFT code", "energy_above_hull_meV_per_atom": 10, "magnetic_order_without_4f_moments": "none"}, "notes_on_the_results": {"notes": ["VASP then ran HSE06 on two of the defect's structures and on the perfect cell, with the atoms held. Those are the states that were stable in r²SCAN or might become so, and the hybrid hasn't tested any other charge. The valence-band top is the perfect cell's highest level, moved by r²SCAN's step from its k-point to the true top, and the gap of 2.9 eV is HSE06's by our DFT code. The 4f electrons of Dy are held in the core, so any band edge, level or trapping that they would bring is left out.", "As the Fermi level rises through the gap, the defect's charge goes from +2 to 0. (+2/0) lies 2.33 eV above the valence-band top and 0.59 eV below the conduction-band bottom. It takes more than one electron at once (negative U), and there the charge +1 lies 0.43 eV higher by a hydrogen-like estimate. No negative state was found to be stable in the gap.", "Counting from the valence-band top, the study from r²SCAN's energies, in the same gap, has (+2/0) at 2.29 eV.", "At a charge of +2, it has 6 S at 2.64 to 2.71 Å and 2 Ag at 3.00 to 3.16 Å, where Ag had 3 S at 2.42 Å and 2 Ag at 2.89 Å, and lies 1.0 Å off the site, and 2 Ag atoms have moved 0.9 to 1.1 Å off their sites. At a charge of 0, it has 6 S at 2.65 to 2.68 Å and 2 Ag at 3.01 to 3.14 Å, where Ag had 3 S at 2.42 Å and 2 Ag at 2.89 Å, and lies 1.1 Å off the site, and 2 Ag atoms have moved 1.0 to 1.2 Å off their sites.", "No run was made at a negative charge, since the search stops where PBEsol shows no level of the defect's own for more electrons, so such a state isn't ruled out.", "HSE06 often makes so wide a gap too narrow, by a few tenths of an eV or, in the widest, by over 2 eV, so levels may lie further from one edge or both than is given, and one just inside the true gap may be missed."]}, "run_times": {"this_property": ["Our DFT code, r²SCAN single point (24 atoms, 36 k-points): 14 s on 4 vCPUs (AMD EPYC).", "Our DFT code, HSE06 single point with band energies (24 atoms, 36 k-points, bands at 4 k-points): 11 min on 16 vCPUs (Intel Xeon).", "Our DFT code, r²SCAN single point with band energies (24 atoms, 45 k-points, bands at 4 k-points): 22 s on 4 vCPUs (AMD EPYC).", "Our DFT code, r²SCAN DFPT Γ-point phonons, permittivity and Born charges with their ground state (24 atoms, 45 k-points, 288-point k-mesh for the field's response in a reduced basis): 26 min on 16 vCPUs (Intel Xeon).", "pydefect, finite-size charge corrections, 8 runs: 2 to 3 s each on 4 vCPUs (AMD EPYC), summing to 20 s.", "Its runs, timed or not, include those on the perfect crystal, and the semilocal search for the defect's structures."]}}